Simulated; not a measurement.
{"title": "HF splitting its H–F bond over InF₃ and O, with H₂O as the proton's relay, on fluorinated bixbyite In₂O₃(111), with 10.1 F per nm², at site 2", "sort": "a cation's further halogenation", "process": "chemical etching, by neutral molecules or atoms in a vacuum, with no ions, light or solvent", "equation": "*InF₃ + *O + HF(g) + H₂O(g) → *InF₃–F + *O–H + H₂O(g)", "notation": "A star marks an atom that is bound to the rest of the solid, a dot a dangling bond, and (g) one molecule or atom in the gas. A cation is written with every halogen that touches it, shared ones included, and without its other anions, so that isn't its valence.", "surface": "fluorinated bixbyite In₂O₃(111), with 10.1 F per nm².", "molecules": ["HF, hydrogen fluoride", "H₂O, water"], "series": [{"series": "A molecule parts over two of the surface's atoms (the etchant: HF; the surface: fluorinated bixbyite In₂O₃(111), with 10.1 F per nm²; the site: 2; the cation's halogens: F₃; the atoms to which its halves are drawn: In and O)", "what_changes": "the proton's relay", "here": "H₂O"}, {"series": "A molecule parts over two of the surface's atoms (the etchant: HF; the proton's relay: H₂O; the cation's halogens: F₃; the atoms to which its halves are drawn: a cation and O)", "what_changes": "the surface and its site", "here": "fluorinated bixbyite In₂O₃(111), with 10.1 F per nm²; site 2, In and O"}], "method": {"slab": "The slab was cut from the bulk crystal, with 3 trilayers, of which the lowest is held. Some of the top layer's O were each exchanged for two F, at places that were sought with the learned potential PET-MAD and ranked in r²SCAN+rVV10. That layer is a disordered oxyfluoride, with one F in nine below the plane of its In. Its back is bare and relaxed. For this record DFT relaxed all but the 40 held atoms of the slab's 129 (In₄₈O₆₃F₁₈), in a periodic cell of 14.32 by 14.32 Å at 120° (1.78 nm²) that is 25 Å high. The cell's sides and the held atoms' places were set beforehand, with our DFT code, another plane-wave PAW code.", "dft": "Plane-wave PAW DFT in VASP 6.6.1, with a cutoff of 500 eV, the Γ point alone, Gaussian smearing of 0.01 eV and a dipole correction. Each gas is one molecule in a box, at the same cutoff. The PAW datasets are VASP's F_GW_new, H_GW, In_d and O_GW_new, whose projectors are applied in real space on slabs. Structures were converged on r²SCAN+rVV10's own forces, to 0.03 eV/Å unless a doubt says otherwise, by our optimiser, in which a learned potential only chooses the next point. Each energy is then a single point from a fresh start, with its total moment held at a whole number. Where a closed shell on a slab had orbitals that polarise easily, or a narrow gap, a start with opposed moments was tried too, and a triplet if that won, if the gap was narrow or, in r²SCAN+rVV10, if one atom had filled and empty levels close together. A molecule with a small gap was tried at other total moments. Other methods began from r²SCAN+rVV10's moments, and on a slab kept an open shell's total. The lowest state is given, and that search can miss a lower one. The values in HSE06-D3(BJ), rev-vdW-DF2 and RPBE are such single points on r²SCAN+rVV10's structures, and not those methods' own minima or saddles. RPBE has no dispersion term, so can put a state that dispersion binds, as it does a large adsorbed molecule, far too high. Short launches in RPBE start each run, seed its spins, and print the charges of r²SCAN+rVV10's orbitals, which they then hold still. Their energies and forces, of which VASP can warn, aren't used. HSE06's exact exchange is on VASP's coarser grid (PRECFOCK = Fast), which by an estimate puts about 1% of such cases off by 0.02 to 0.05 eV, or over 10% of a small value.", "search": "Paths were searched with the potential PET-MAD (PET-MAD-S 1.6, learned from r²SCAN without spin), with D3(BJ) added. From 3 choices of reacting atoms it relaxed 164 poses with the bonds half made, tried to climb from 14 of them to saddles, and drove the bonds from 16 other starts, and found 17 paths, repeats included. 5 of the lowest paths were then tried in DFT. The record gives one that runs downhill from the gas if there is one, and otherwise the lowest, preferring those without side reactions. Each saddle has a negative curvature in DFT, and was followed down on both sides. A lower path, or another reaction altogether, may exist. Any barrier between the gas and the path's start wasn't searched for in DFT. Beside those counts, a second search from 30 new starts, with another learned potential, offered DFT two further paths. The lowest product was also sought by a second search, from new starts.", "zero_point_terms": "They are harmonic, from the vibrations of 15 atoms at and around the reacting bonds, with all the others held. DFT's are from central differences of 0.03 Å, which soften the turning of an X–H, so that a free H₂'s or HF's reads up to about 200i cm⁻¹. "}, "known_errors": ["This sort of step hasn't been checked against measurements. Where 17 saddles from the same search were set against experiments, mostly for small molecules on silicon and metals, r²SCAN+rVV10's energy from the gas was off by 0.38 eV on average (70% of their mean size), and too low in 16. These checks, and any counts of repeated searches, are from calculations in our DFT code, another code. The quickest 26 of 28 steps that were searched afresh in both codes had the same sort of outcome, though in one a search found only a part of the path. Their r²SCAN+rVV10 barriers and other energies differed by a mean 0.018 eV (under 2%), and by at most 0.05 eV but for two reaction energies (0.13 and 0.28 eV), whose searches probably found different products. The other 2 weren't compared.", "In a random 44 steps with a whole barrier, a harder search from another seed moved that by a mean 0.04 eV (3%), and lowered no highest saddle by over 0.05 eV, but in two it found only a barrier 0.3 or 0.5 eV (5 or 48%) higher. Of eight with a partial or stray path, it lowered one by 1.05 eV (75% of those barriers' mean). Of 11 with no barrier, it gave a saddle in one. ", "Energies are electronic ones, extrapolated to no smearing, with no zero-point, thermal or entropy terms and no spin–orbit coupling. They hold for this slab and coverage, and the slab's size wasn't varied for this case."], "doubts": ["Some of these results are doubtful; see the notes after them."], "reacting_bonds": {"mechanism_searched": "The molecule's F goes to In. Its H goes to O. The proton goes by way of H₂O, which takes it and gives up one of its own.", "site_and_mechanism": "over two bonded atoms", "bonds_to_form": ["In108–F130", "O132–H131", "O84–H133"], "bonds_to_break": ["F130–H131", "O132–H133"], "bonds_free_to_break_or_stay": ["In108–O84"]}, "outcome": "One saddle was found on the path. The step's largest rise is from the adsorbed complex to the products apart.", "values": [{"quantity": "barrier", "definition": "The energy of the saddle less that of the adsorbed complex. The path itself starts 0.63 eV above the latter, and no barrier between those two was calculated.", "eV": {"r²SCAN+rVV10": 1.3, "HSE06-D3(BJ)": 1.57, "rev-vdW-DF2": 1.22, "RPBE": 1.06}, "agreement": "The slab's 3 methods with dispersion span 0.35 eV, or 27% of r²SCAN+rVV10's value.", "zero_point_term_to_add_eV": {"r²SCAN+rVV10": -0.08}}, {"quantity": "saddle's energy from the gas", "definition": "The energy of the saddle less that of the reactants apart. It's negative where the saddle lies below the gas's level.", "eV": {"r²SCAN+rVV10": -0.67, "HSE06-D3(BJ)": -0.32, "rev-vdW-DF2": -0.52, "RPBE": 0.02}, "agreement": "The slab's 3 methods with dispersion agree on the sign, and span 0.35 eV, or 52% of r²SCAN+rVV10's value.", "zero_point_term_to_add_eV": {"r²SCAN+rVV10": 0.12}}, {"quantity": "reverse barrier", "definition": "The energy of the saddle less that of the path's end.", "eV": {"r²SCAN+rVV10": 0.74, "HSE06-D3(BJ)": 0.87, "rev-vdW-DF2": 0.52, "RPBE": 0.39}, "agreement": "The slab's 3 methods with dispersion span 0.35 eV, or 47% of r²SCAN+rVV10's value.", "zero_point_term_to_add_eV": {"r²SCAN+rVV10": -0.14}}, {"quantity": "largest rise", "definition": "Each method's own largest rise from one state to a later one, between the reactants and the products, among the states that it calculated. In r²SCAN+rVV10 it's from the adsorbed complex to the products apart.", "eV": {"r²SCAN+rVV10": 1.65, "HSE06-D3(BJ)": 1.64, "rev-vdW-DF2": 1.6, "RPBE": 1.08}, "agreement": "The slab's 3 methods with dispersion span 0.05 eV, or 3% of r²SCAN+rVV10's value.", "zero_point_term_to_add_eV": {"r²SCAN+rVV10": -0.09}}, {"quantity": "adsorption energy", "definition": "The energy of the adsorbed complex less that of the reactants apart. It's negative where the gas binds, before it reacts. Only places near the reacting sites were searched.", "eV": {"r²SCAN+rVV10": -1.97, "HSE06-D3(BJ)": -1.9, "rev-vdW-DF2": -1.74, "RPBE": -1.04}, "agreement": "The slab's 3 methods with dispersion agree on the sign, and span 0.23 eV, or 12% of r²SCAN+rVV10's value. RPBE, without dispersion, has the same sign as r²SCAN+rVV10.", "zero_point_term_to_add_eV": {"r²SCAN+rVV10": 0.2}}, {"quantity": "reaction energy", "definition": "The energy of the products apart less that of the reactants apart. It's negative where the step releases energy. The surface after was relaxed from this path's end, and may not be in its lowest form.", "eV": {"r²SCAN+rVV10": -0.32, "HSE06-D3(BJ)": -0.25, "rev-vdW-DF2": -0.14, "RPBE": 0.04}, "agreement": "The slab's 3 methods with dispersion agree on the sign, and span 0.18 eV, or 56% of r²SCAN+rVV10's value. RPBE, without dispersion, has the opposite sign to r²SCAN+rVV10.", "zero_point_term_to_add_eV": {"r²SCAN+rVV10": 0.11}}, {"quantity": "reaction energy before anything leaves", "definition": "The energy of the path's end less that of the reactants apart.", "eV": {"r²SCAN+rVV10": -1.41, "HSE06-D3(BJ)": -1.19, "rev-vdW-DF2": -1.05, "RPBE": -0.36}, "agreement": "The slab's 3 methods with dispersion agree on the sign, and span 0.36 eV, or 26% of r²SCAN+rVV10's value. RPBE, without dispersion, has the same sign as r²SCAN+rVV10.", "zero_point_term_to_add_eV": {"r²SCAN+rVV10": 0.25}}, {"quantity": "desorption energy of what leaves", "definition": "The energy of the products apart less that of the path's end. It includes the surface's relaxation afterwards, and no barrier to it was searched for.", "eV": {"r²SCAN+rVV10": 1.09, "HSE06-D3(BJ)": 0.94, "rev-vdW-DF2": 0.9, "RPBE": 0.4}, "agreement": "The slab's 3 methods with dispersion agree on the sign, and span 0.19 eV, or 17% of r²SCAN+rVV10's value. RPBE, without dispersion, has the same sign as r²SCAN+rVV10.", "zero_point_term_to_add_eV": {"r²SCAN+rVV10": -0.14}}], "rate_constants": {"about": "log₁₀ of rates in s⁻¹ over one saddle at one site, by harmonic transition-state theory. Each takes its method's energies, and r²SCAN+rVV10's quantum vibrations of the atoms that the zero-point terms cover, with those under 50 cm⁻¹ raised to that. The spread is that of the methods with dispersion. It isn't the whole error, since tunnelling, other paths, anharmonic motion and the other atoms' entropy are left out. None is given where a barrier is too low for the theory, or from a molecule that the method binds by under 3kT. They haven't been checked against measurements, and aren't rates of growth or etching.", "tables": [{"of": "From the adsorbed complex over the saddle. The molecule can desorb instead, so this doesn't rank gases by how readily they react. The products lie above this saddle, so the whole step can be far slower.", "rates": [{"celsius": 25, "log10_per_second": {"r²SCAN+rVV10": -7.9, "HSE06-D3(BJ)": -12.5, "rev-vdW-DF2": -6.5, "RPBE": -3.8}, "spread_in_decades": 6.0}, {"celsius": 250, "log10_per_second": {"r²SCAN+rVV10": 1.1, "HSE06-D3(BJ)": -1.5, "rev-vdW-DF2": 1.9, "RPBE": 3.4}, "spread_in_decades": 3.4}, {"celsius": 600, "log10_per_second": {"r²SCAN+rVV10": 5.9, "HSE06-D3(BJ)": 4.3, "rev-vdW-DF2": 6.3, "RPBE": 7.3}, "spread_in_decades": 2.0}]}, {"of": "Backwards from the path's end over the saddle. The molecule can desorb instead, so this doesn't rank gases by how readily they react.", "rates": [{"celsius": 25, "log10_per_second": {"r²SCAN+rVV10": 2.5, "HSE06-D3(BJ)": 0.4, "rev-vdW-DF2": 6.2, "RPBE": 8.5}, "spread_in_decades": 5.8}, {"celsius": 250, "log10_per_second": {"r²SCAN+rVV10": 7.0, "HSE06-D3(BJ)": 5.8, "rev-vdW-DF2": 9.1, "RPBE": 10.4}, "spread_in_decades": 3.3}, {"celsius": 600, "log10_per_second": {"r²SCAN+rVV10": 9.4, "HSE06-D3(BJ)": 8.6, "rev-vdW-DF2": 10.6, "RPBE": 11.4}, "spread_in_decades": 2.0}]}]}, "notes": ["A separate search over sites and conformers found no product of this equation alone that lies more than 0.05 eV below this path's."], "states": {"about": "All of these are r²SCAN+rVV10's, unless a key names another method. An atom's number is its place in the cell, and a bonded neighbour is any atom within about 1.3 times the sum of the covalent radii, which at a saddle can be a mere contact. Energies count from the surface before the step, with any arriving gas far away. An imaginary wavenumber is from DFT's curvature along a direction that the optimiser's model gave, so its size is roughly a lower limit. Stiff vibrations are the harmonic ones above 1300 cm⁻¹, of the atoms around the reacting bonds alone. A slab's gap and edges are those of the whole thin slab at its k-points, surface states and underside included, so they aren't the material's own. Where a molecule has no bound empty level, its LUMO is a state of its box. The dipole is the whole cell's, and is positive where its positive end is on top. Bader's charges are from VASP's smooth valence density, in basins that critic2 found, and in tests lay up to 0.23 e from those of our DFT code (about 6% of Si's, and 10% of H's). ", "in_order": [{"state": "the surface before the step", "is": "a minimum", "lengths_Å": {"In108–O84": 2.17}, "bonded_neighbours_Å": {"O84": "In93 2.16, In108 2.17, In62 2.19, In96 2.32", "In108": "O87 2.09, O84 2.17, O82 2.29, F126 2.11, F121 2.16, F120 2.24"}, "bader_charges_e": {"O84": -1.27, "In108": 2.05}, "gap_eV": {"r²SCAN+rVV10": 1.51, "HSE06-D3(BJ)": 2.5}, "band_edges_from_the_vacuum_eV": {"r²SCAN+rVV10": {"highest_filled": -7.67, "lowest_empty": -6.16}, "HSE06-D3(BJ)": {"highest_filled": -8.45, "lowest_empty": -5.96}}, "dipole_e_Å": -1.12}, {"state": "the first arriving gas", "is": "a molecule of HF", "lengths_Å": {"F130–H131": 0.92}, "stiff_vibrations_per_cm": [4055], "bonded_neighbours_Å": {"F130": "H131 0.92", "H131": "F130 0.92"}, "bader_charges_e": {"F130": -0.77, "H131": 0.77}, "homo_lumo_gap_eV": {"r²SCAN+rVV10": 9.72, "HSE06-D3(BJ)": 10.73}}, {"state": "the second arriving gas", "is": "a molecule of H₂O", "lengths_Å": {"O132–H133": 0.96}, "stiff_vibrations_per_cm": [1629, 3778, 3882], "bonded_neighbours_Å": {"O132": "H133 0.96, H134 0.96", "H133": "O132 0.96"}, "bader_charges_e": {"O132": -1.25, "H133": 0.62}, "homo_lumo_gap_eV": {"r²SCAN+rVV10": 7.19, "HSE06-D3(BJ)": 7.95}}, {"state": "the adsorbed complex", "is": "a minimum off the path, the lowest that was found with the gas whole, which may lie at another site", "energy_eV": -1.97, "lengths_Å": {"O132–H131": 2.79, "F130–H131": 0.98, "O132–H133": 1.01, "O132–In108": 2.13, "H131–F118": 1.44}, "stiff_vibrations_per_cm": [1648, 2927, 2980, 3230], "bonded_neighbours_Å": {"In108": "O87 2.11, O132 2.13, O84 2.17, O82 2.20, F126 2.16, F120 2.28", "F118": "In104 2.02", "F130": "H131 0.98", "H131": "F130 0.98", "O132": "H134 1.00, H133 1.01, In108 2.13", "H133": "O132 1.01"}, "bader_charges_e": {"In108": 2.0, "F118": -0.76, "F130": -0.8, "H131": 0.78, "O132": -1.32, "H133": 0.72, "sum over the atoms from the gas": 0.07}, "gap_eV": {"r²SCAN+rVV10": 1.53, "HSE06-D3(BJ)": 2.51}, "dipole_e_Å": -1.34, "other_bonds_since_the_reactants": "In108–O132 formed, and In108–F121 parted"}, {"state": "the path's start", "is": "a minimum", "energy_eV": -1.34, "lengths_Å": {"In108–F130": 2.18, "O132–H131": 1.33, "O84–H133": 3.67, "F130–H131": 1.04, "O132–H133": 0.99, "In108–O84": 2.38}, "other_bonds_since_the_reactants": "In108–F118 formed"}, {"state": "the saddle", "is": "a saddle", "energy_eV": -0.67, "lengths_Å": {"In108–F130": 2.05, "O132–H131": 1.09, "O84–H133": 1.41, "F130–H131": 1.28, "O132–H133": 1.09, "In108–O84": 2.7}, "angles_deg": {"H131–F130–In108": 108, "O84–In108–F130": 90, "F130–H131–O132": 161, "H133–O132–H131": 101, "O132–H133–O84": 170, "In108–O84–H133": 82}, "stiff_vibrations_per_cm": [1393, 1677, 1763, 2102, 3751], "bonded_neighbours_Å": {"O84": "In96 2.12, In93 2.12", "In108": "F130 2.05, F126 2.10, F121 2.18, F118 2.20, O87 2.13", "F130": "In108 2.05", "H131": "O132 1.09", "O132": "H134 0.97, H133 1.09, H131 1.09", "H133": "O132 1.09"}, "bader_charges_e": {"O84": -1.25, "In108": 2.1, "F130": -0.72, "H131": 0.72, "O132": -1.31, "H133": 0.66}, "gap_eV": {"r²SCAN+rVV10": 1.54, "HSE06-D3(BJ)": 2.52}, "dipole_e_Å": -0.97, "other_bonds_since_the_reactants": "In99–F113 and In108–F118 formed, and In62–O84, O82–In108 and In93–F113 parted"}, {"state": "the path's end", "is": "a minimum", "energy_eV": -1.41, "lengths_Å": {"In108–F130": 2.0, "O132–H131": 0.97, "O84–H133": 0.99, "F130–H131": 1.84, "O132–H133": 2.81, "In108–O84": 3.56}, "stiff_vibrations_per_cm": [1626, 3339, 3479, 3617], "bonded_neighbours_Å": {"O84": "H133 0.99, In96 2.19, In93 2.22", "In108": "F130 2.00, F126 2.05, F118 2.08, F121 2.15, O87 2.11", "F130": "In108 2.00", "H131": "O132 0.97", "O132": "H131 0.97, H134 0.98, In93 2.24", "H133": "O84 0.99"}, "bader_charges_e": {"O84": -1.32, "In108": 2.08, "F130": -0.74, "H131": 0.7, "O132": -1.31, "H133": 0.67}, "gap_eV": {"r²SCAN+rVV10": 1.56, "HSE06-D3(BJ)": 2.55}, "dipole_e_Å": -0.91, "other_bonds_since_the_reactants": "In93–F116, In93–O132, In99–F113 and In108–F118 formed, and O82–In108, In93–F113 and In108–F120 parted"}, {"state": "the surface after the step", "is": "a minimum", "lengths_Å": {"In108–F130": 1.98, "O84–H133": 1.0, "In108–O84": 3.61}, "stiff_vibrations_per_cm": [3065], "bonded_neighbours_Å": {"O84": "H133 1.00, In93 2.17, In96 2.24, In62 2.42", "In108": "F130 1.98, F126 2.05, F118 2.08, F121 2.14, O87 2.11", "F130": "In108 1.98", "H133": "O84 1.00"}, "bader_charges_e": {"O84": -1.34, "In108": 2.08, "F130": -0.72, "H133": 0.7}, "gap_eV": {"r²SCAN+rVV10": 1.55, "HSE06-D3(BJ)": 2.54}, "band_edges_from_the_vacuum_eV": {"r²SCAN+rVV10": {"highest_filled": -7.59, "lowest_empty": -6.04}, "HSE06-D3(BJ)": {"highest_filled": -8.37, "lowest_empty": -5.83}}, "dipole_e_Å": -1.04, "other_bonds_since_the_reactants": "In99–F113 and In108–F118 formed, and O82–In108, In93–F113 and In108–F120 parted"}, {"state": "the leaving gas", "is": "a molecule of H₂O", "lengths_Å": {"O132–H131": 0.96}, "stiff_vibrations_per_cm": [1629, 3779, 3882], "bonded_neighbours_Å": {"H131": "O132 0.96", "O132": "H134 0.96, H131 0.96"}, "bader_charges_e": {"H131": 0.61, "O132": -1.22}, "homo_lumo_gap_eV": {"r²SCAN+rVV10": 7.2, "HSE06-D3(BJ)": 7.95}}]}, "structures": {"about": "Positions in Å of the reacting groups and the atoms that hold them, with the vacuum along +z. The minima and saddles are r²SCAN+rVV10's. The slab is periodic in its plane, so two bonded atoms may be printed a cell apart.", "the path's start": "In62 -3.61 10.27 10.03; O82 -7.15 10.46 12.01; O84 -3.82 10.17 12.28; O87 -5.42 7.60 12.20; In93 -3.68 12.25 12.71; In96 -1.77 9.43 12.79; In108 -5.57 9.22 13.58; F118 -6.32 7.26 14.62; F120 -5.41 11.55 14.01; F121 -3.65 8.19 14.23; F126 -7.59 9.45 14.31; F130 -5.33 9.60 15.71; H131 -4.39 9.87 16.08; O132 -3.20 10.25 16.54; H133 -2.66 10.48 15.75; H134 -2.76 9.49 16.96", "the saddle": "In62 -3.54 10.32 9.95; O82 -7.27 10.54 11.94; O84 -3.41 10.33 13.14; O87 -5.39 7.65 12.35; In93 -3.75 12.40 12.81; In96 -1.47 9.49 12.88; In108 -5.54 8.93 14.04; F118 -6.50 7.10 14.78; F120 -5.52 11.62 14.03; F121 -3.74 7.81 14.55; F126 -7.55 9.45 14.31; F130 -5.21 9.66 15.93; H131 -4.16 10.41 15.91; O132 -3.33 11.00 15.53; H133 -3.28 10.65 14.50; H134 -2.47 10.84 15.93", "the path's end": "In62 -3.53 10.36 10.02; O82 -7.27 10.48 11.98; O84 -3.41 10.41 12.63; O87 -5.46 7.48 12.47; In93 -3.81 12.55 13.04; In96 -1.43 9.50 12.82; In108 -5.78 8.39 14.34; F118 -6.85 6.70 14.94; F120 -5.64 11.96 14.19; F121 -4.04 7.24 14.83; F126 -7.61 9.31 14.47; F130 -4.51 9.80 14.94; H131 -3.90 11.46 15.46; O132 -3.28 12.15 15.18; H133 -3.90 10.06 13.41; H134 -2.40 11.72 15.14"}, "notes_on_the_results": {"doubts": ["The ending has many forms. This is the lowest that a search found in this cell, and an adsorbate may bring about a lower one. The slab's highest filled level lies in its lower half, about 0.3 eV inside the upper half's gap.", "The path's start lies 0.63 eV above the adsorbed complex. No path up to it was converged, so a higher saddle may lie there.", "On this path In108 moves by 1.5 Å and parts from O84, F120 and O82, so the values include pulling it from its site. The molecule may split more easily in another way."]}, "run_times": ["search for the step's paths with the learned potential PET-MAD and D3(BJ) (134 atoms): 6,829 s on 16 vCPUs (AMD EPYC).", "starts for a second search with the learned potential PET-MAD and D3(BJ) (134 atoms): 550 s on 8 vCPUs (AMD EPYC).", "searches for saddles and their ends with a learned potential, and not DFT (134 atoms): 190 s on one shared H100.", "single points on a second search's paths with the learned potential PET-MAD and D3(BJ) (134 atoms): 523 s on 4 vCPUs (AMD EPYC).", "r²SCAN+rVV10 relaxation in VASP, with the learned potential PET-MAD choosing the steps, 7 runs (129 to 134 atoms): 993 to 2,225 s each on 32 vCPUs (AMD EPYC, Intel Xeon).", "r²SCAN+rVV10 single point in VASP, after a rough start in RPBE, 10 runs (129 to 134 atoms): 604 to 1,131 s each on 32 vCPUs (AMD EPYC, Intel Xeon).", "r²SCAN+rVV10 relaxation of a molecule in VASP, with the learned potential PET-MAD choosing the steps, 3 runs (2 to 3 atoms): 74 to 112 s each on 8 vCPUs (AMD EPYC).", "r²SCAN+rVV10 single point of a molecule in VASP, after a rough start in RPBE, 3 runs (2 to 3 atoms): 91 to 113 s each on 8 vCPUs (AMD EPYC).", "r²SCAN+rVV10 search for saddles and their ends in VASP, with the learned potential PET-MAD choosing the steps (134 atoms): 17,674 s on 32 vCPUs (AMD EPYC).", "search for the lowest product with the learned potential PET-MAD and D3(BJ), 2 runs (131 to 134 atoms): 615 to 870 s each on 16 vCPUs (AMD EPYC).", "first guesses at the step's saddles with the learned potential PET-MAD and D3(BJ) (131 atoms): 247 s on 16 vCPUs (Intel Xeon).", "relaxations with a learned potential, and not DFT (131 atoms): 54 s on one shared H100.", "checks of the proposed structures with the learned potential PET-MAD and D3(BJ) (131 atoms): 24 s on 8 vCPUs (AMD EPYC).", "rev-vdW-DF2 single point of a molecule in VASP, after a rough start in RPBE, 3 runs (2 to 3 atoms): 34 to 38 s each on 8 vCPUs (AMD EPYC, Intel Xeon).", "RPBE single point of a molecule in VASP, after a rough start in RPBE, 3 runs (2 to 3 atoms): 18 to 20 s each on 8 vCPUs (AMD EPYC, Intel Xeon).", "HSE06-D3(BJ) single point of a molecule in VASP, after a rough start in RPBE, 3 runs (2 to 3 atoms): 25 to 30 s each on 8 vCPUs (AMD EPYC, Intel Xeon).", "rev-vdW-DF2 single point in VASP, after a rough start in RPBE, 5 runs (129 to 134 atoms): 565 to 1,320 s each on 16 vCPUs (AMD EPYC, Intel Xeon).", "RPBE single point in VASP, after a rough start in RPBE, 5 runs (129 to 134 atoms): 471 to 615 s each on 16 vCPUs (AMD EPYC, Intel Xeon).", "HSE06-D3(BJ) single point in VASP, after a rough start in RPBE, 5 runs (129 to 134 atoms): 1,585 to 7,405 s each on 32 vCPUs (AMD EPYC, Intel Xeon).", "r²SCAN+rVV10 force constants by finite differences in VASP, 5 runs (129 to 134 atoms): 14,197 to 24,166 s each on 32 vCPUs (AMD EPYC, Intel Xeon).", "r²SCAN+rVV10 force constants by finite differences in VASP, 3 runs (2 to 3 atoms): 263 to 425 s each on 8 vCPUs (AMD EPYC, Intel Xeon)."]}